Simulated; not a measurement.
{"formula": "KYb2F7", "space_group": "Cmmm", "property": "spontaneous polarisation and its reversal", "method": {"name": "the symmetry of the structure as r²SCAN relaxed it, within 0.03 Å", "program": "dft", "known_error": "A shallow polar well can be lost in this method, as that of SbSI, a real ferroelectric, was in our tests."}, "notes": ["The values leave out spin–orbit coupling.", "The remaining notes are on the crystal's structure and ground state.", "A real form can lie above another if it is made at high pressure or temperature. DFT can also misrank two forms, as r²SCAN puts rutile above anatase, and hcp Co above bcc.", "r²SCAN binds trivalent Yb too weakly, by about 0.6 eV for each Yb atom beyond its usual error, and divalent YbCl₂ by 0.4, in our tests against measurement. It also puts Yb's filled 4f levels too high, which narrows the gap of a compound of divalent Yb or closes it.", "Beside the open 4f shell of trivalent Ce, Eu or Yb, the gap in r²SCAN usually opens at the 4f levels, and was 4 to 8 times too narrow in our tests on five oxides.", "With spin–orbit coupling a gap in r²SCAN is usually too narrow, so it needn't be nearer the real one than the gap without.", "r²SCAN can choose the wrong magnetic order, or give one to a crystal that really has none."], "caution": "The crystal's structure or ground state is in some doubt; see the notes after the results.", "structure": {"cell": {"a": 6.891, "b": 11.078, "c": 4.264}, "sites": [["K", "2a", 0, 0, 0], ["Yb", "4j", 0, 0.306, 0.5], ["F", "2c", 0.5, 0, 0.5], ["F", "4i", 0, 0.2907, 0], ["F", "8q", 0.1889, 0.1433, 0.5]], "relaxed_in": "r²SCAN", "starting_structure": "a measured one from the Crystallography Open Database"}, "values": {"spontaneous_polarisation_μC_per_cm2": 0}, "ground_state": {"method": "r²SCAN", "program": "dft", "energy_above_hull_meV_per_atom": 44, "magnetic_order": "ferromagnetic", "kind_of_order_is_decided_in_this_method": false}, "notes_on_the_results": {"notes": ["The polar starting structure relaxes into one that isn't polar, and so has nothing to reverse.", "The remaining notes are on the crystal's structure and ground state.", "The crystal's relaxation began in space group P2 with 10 atoms in the primitive cell, and ended within 0.03 Å of the higher symmetry of space group Cmmm.", "The crystal lies 44 meV per atom above another structure of this formula, one built by analogy with a form of KTm₂F₇, in space group C2/m.", "The magnetic order is undecided, since the lowest states are too close to rank with confidence."]}}